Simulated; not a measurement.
{"formula": "YHCl2", "space_group": "P6_3/mmc", "property": "band gap", "method": {"name": "HSE06, without phonons or spin–orbit coupling, but for the values that name the coupling", "program": "dft"}, "notes": ["Coordinates of k are in the reciprocal axes of the conventional cell."], "values": {"band_gap_eV": 5.36, "gap_type": "direct", "valence_top_at": "Γ", "conduction_bottom_at": "Γ", "least_direct_gap_eV": 5.36, "band_gap_with_spin_orbit_eV": 5.34}, "structure": {"cell": {"a": 3.728, "c": 12.954}, "sites": [["Y", "2b", 0, 0, 0.25], ["H", "2c", "1/3", "2/3", 0.25], ["Cl", "4f", "1/3", "2/3", 0.6148]], "relaxed_in": "r²SCAN+rVV10", "starting_structure": "a calculated one from the Open Quantum Materials Database"}, "ground_state": {"method": "r²SCAN+rVV10", "program": "dft", "energy_above_hull_meV_per_atom": 0, "band_gap_eV": 4.67, "magnetic_order": "none"}, "notes_on_the_results": {"notes": ["The conduction bands are as low at a point near k = (0.1, 0, 0), to within 0.01 eV.", "The gap with spin–orbit coupling is HSE06's, less the 0.02 eV that the coupling takes from the gap in r²SCAN on this structure."], "on_the_method": {"known_error": "In our tests on ten ionic halides to which it gave 4 to 6 eV, HSE06 was 1.1 to 2.6 eV narrower than the measured band gap."}}, "run_times": {"this_property": ["HSE06 single point with band energies (8 atoms, 50 k-points, bands at 1 k-point): 9 s on 16 vCPUs (AMD EPYC).", "r²SCAN single point, 2 runs (8 atoms): 3 s (72 k-points) and 7 s (300 k-points) on 4 vCPUs (AMD EPYC).", "r²SCAN single point with band energies, 2 runs (8 atoms, 72 k-points): 5 s (bands at 13 k-points) and 7 s (bands at 64 k-points) on 4 vCPUs (AMD EPYC).", "r²SCAN+SOC single point with band energies (8 atoms, 72 k-points, with a search for the band edges over many further k-points): 5 s on 16 vCPUs (AMD EPYC).", "Together these used 5.2 vCPU-minutes.", "Of these, the runs added for a study of the band edges with spin–orbit coupling (methods run: r²SCAN, r²SCAN+SOC) used 2.8 vCPU-minutes.", "A calculation may also rest on runs that weren't added for it."]}}